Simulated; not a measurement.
{"formula": "Na2PbHfCl8", "space_group": "P2/m", "property": "orbital make-up of the electronic states", "method": {"name": "r²SCAN+rVV10, with Löwdin's projections of the states", "program": "our DFT code", "known_error": "In our tests on 61 crystals, our DFT code and VASP agreed within 0.05 eV on a centre and 1 point on a share nine times in ten, but another choice of orbitals often changes a share by 10 to 60% of itself, and typically moves a centre by 0.1 eV, or by 0.3 for an early metal's d and 0.7 for a metal's p."}, "notes": ["Our DFT code projects the states on free atoms' orbitals, made orthogonal by Löwdin's method, and our own script averages over energy, so counts and shares are approximate.", "A shell's centre is the mean energy of the middle 80% of its filled states, over all its element's atoms, and its marks are the means around their 10% and 90% points. Its count includes its share of the bonds, so a formally empty shell has one too.", "Energies are from the valence-band top, and states are counted down to −17 eV. A shell may have gaps between its marks, so its centre is a mean and needn't be a level. Weight in a distant band can pull a mark far out, and the centre too.", "The shares of the highest filled and the lowest empty state are means over any states that are degenerate with them. Those within 0.3 eV can differ, since a flatter band nearby can outweigh that state.", "The rest of the states lies in shells that aren't named, such as most elements' outer s, or in no orbital, as between the atoms. Most metals' empty p shells aren't projected on, so their neighbours' counts and shares take in part of that weight.", "These states are calculated without spin–orbit coupling, which would split Hf 5d and Pb 6p.", "The remaining notes are on the crystal's structure and ground state.", "The gap of a halide in r²SCAN+rVV10 is typically 25 to 35% too narrow, by our tests.", "With spin–orbit coupling a gap in r²SCAN+rVV10 is usually too narrow, so it needn't be nearer the real one than the gap without."], "values": {"filled_shells": {"Pb 6s": {"electrons_per_atom": 2.0, "centre_eV": -6.34, "lower_mark_eV": -8.1, "upper_mark_eV": -0.7}, "Pb 6p": {"electrons_per_atom": 1.2, "centre_eV": null, "lower_mark_eV": null, "upper_mark_eV": -2.0}, "Hf 5d": {"electrons_per_atom": 2.4, "centre_eV": null, "lower_mark_eV": null, "upper_mark_eV": -2.9}, "Cl 3p": {"electrons_per_atom": 5.5, "centre_eV": -2.54, "lower_mark_eV": -4.2, "upper_mark_eV": -1.2}}, "shares_within_0.3_eV_of_the_valence_band_top_percent": {"Cl 3p": 83, "Pb 6s": 14, "Hf 5d": 1, "Pb 6p": 1, "the rest": 1}, "shares_within_0.3_eV_of_the_conduction_band_bottom_percent": {"Hf 5d": 75, "Cl 3p": 13, "Pb 6p": 6, "the rest": 6}, "shares_of_the_highest_filled_state_percent": {"Cl 3p": 84, "Pb 6s": 15, "the rest": 1}, "shares_of_the_lowest_empty_state_percent": {"Hf 5d": 76, "Pb 6p": 14, "Cl 3p": 6, "the rest": 5}}, "structure": {"cell": {"a": 6.1, "b": 8.304, "c": 6.422, "beta": 91.24}, "sites": [["Na", "2i", 0, 0.249, 0], ["Pb", "1g", 0.5, 0, 0.5], ["Hf", "1h", 0.5, 0.5, 0.5], ["Cl", "2m", 0.2316, 0, 0.1511], ["Cl", "2n", 0.2632, 0.5, 0.1867], ["Cl", "4o", 0.2691, 0.2892, 0.6514]], "relaxed_in": "r²SCAN+rVV10", "starting_structure": "a calculated one from the Alexandria database"}, "ground_state": {"method": "r²SCAN+rVV10", "program": "our DFT code", "energy_above_hull_meV_per_atom": 62, "magnetic_order": "none"}, "notes_on_the_results": {"notes": ["Part of Pb 6p lies far down, among the s bands, which pull its lower mark down to −14.6 eV, and can pull its centre too, which comes out at −4.91 eV, so neither is given as a value.", "Part of Hf 5d lies far down, among the s bands, which pull its lower mark down to −15.0 eV, and can pull its centre too, which comes out at −5.01 eV, so neither is given as a value."]}, "run_times": {"this_property": ["Our DFT code, r²SCAN+rVV10 single point with density of states (12 atoms, 48 k-points, 567-point k-mesh for the density of states): 26 s on 16 vCPUs (Intel Xeon)."]}}